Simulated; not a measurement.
{"formula": "Ca3BN3", "space_group": "P4/mmm", "property": "point defect", "of": {"defect": "O on N's site", "site": ["N", "1c", 0.5, 0.5, 0]}, "method": {"name": "r²SCAN supercell at one k-point, searched from several starting structures in PBEsol, relaxed in VASP, given its energies by single points in our DFT code, corrected for its size, and set against HSE06's band edges", "program": "VASP 6.6.1 for the supercells' structures, with our DFT code for their energies, our DFT code for the band edges and the permittivity, and pydefect 0.10.1 for the correction", "known_error": "Twenty donors' levels were 0.15 eV from measured ones on average, but the seven deeper than 0.1 eV were 0.4 off and the worst 1.4; formation energies were 0.5 eV off for Schottky and Frenkel pairs, nearly all in halides, and a like calculation of neutral oxygen vacancies was 0.8 eV off. All those tests but the oxygen vacancies' had VASP's energies for the supercells, and not our DFT code's. The cells weren't relaxed again in our DFT code, which would usually change the energies only slightly."}, "notes": ["Charges from +1 to −1 were calculated, in a supercell of 56 atoms whose images lie 10.0 Å apart. There, at one mean-value k-point, away from Γ, VASP relaxed twelve defect structures with PBEsol, and then, with r²SCAN, the best at each charge that the defect held. A relaxation stops, often at its first step in the second functional, once it is predicted to gain under 4 meV more in the first or 8 meV in the second, and that gain is counted. One that runs out of steps may have up to 50 meV left. The size correction (after Kumagai and Oba) uses a static permittivity of 14.7 to 16.2 by axis. Of two sites it is on the one that is lowest at a charge of +1, by 2.42 eV in PBEsol. Its other charges were started only there, and on another site its levels may differ.", "Only the nearest neighbours are listed, so longer bonds may be left out."], "caution": "Some of these results are doubtful; see the notes after them.", "values": {"host_band_gap_eV": 1.33, "stable_charges": [1, 0], "transition_levels": [{"charges": "+1/0", "above_valence_band_eV": 1.3, "below_conduction_band_eV": 0.02, "kind": "shallow donor"}], "formation_energy_with_fermi_level_at_valence_band_top_eV": {"+1": -1.24, "0": 0.07}, "formation_energy_with_fermi_level_in_mid_gap_eV": -0.58, "growth_for_these_energies": {"favours_the_defect": "most", "chemical_potentials_from_elements_at_0_K_eV": {"O": -6.44, "N": -2.75}, "in_equilibrium_with": ["elemental Ca", "solid Ca₃B₂N₄ from the Materials Project", "solid CaO from the Materials Project"]}}, "structure": {"cell": {"a": 3.548, "c": 8.108}, "sites": [["Ca", "1a", 0, 0, 0], ["Ca", "2h", 0.5, 0.5, 0.2771], ["B", "1b", 0, 0, 0.5], ["N", "1c", 0.5, 0.5, 0], ["N", "2g", 0, 0, 0.334]], "relaxed_in": "r²SCAN", "starting_structure": "a measured one from the Crystallography Open Database"}, "ground_state": {"method": "r²SCAN", "program": "our DFT code", "energy_above_hull_meV_per_atom": 0, "magnetic_order": "none"}, "notes_on_the_results": {"notes": ["Aligned by the mean electrostatic potential, HSE06's valence-band top lies 0.38 eV below r²SCAN's, and its conduction-band bottom 0.08 eV above r²SCAN's, whose gap is 0.87 eV with the supercell's settings. Unless it is said below, a deep level stays put while those edges move, so its depth changes by that edge's shift.", "The formation energies and levels are from single points in our DFT code with r²SCAN, at the same k-point, on the structures that VASP relaxed: the perfect cell's and the defect's at charges of +1 and −1. The elements' energies are our DFT code's too, as the chemical potentials are. The structures, the spins, the orbitals that decide which states count and the band masses are VASP's. So are r²SCAN's own gap and band edges above.", "The level (+1/0) is shallow: no deeper state of its electron was found by a search that began in PBEsol, and a hydrogen-like model with a calculated band mass of 0.4 free-electron masses binds it by roughly 0.022 eV.", "At a charge of +1, it has 6 Ca at 2.23 to 2.56 Å, where N had 6 Ca at 2.25 to 2.51 Å.", "At a charge of −1 the extra electrons spread widely from each of the search's usual starting structures that settled in PBEsol, whose conduction band lies too low. So four distorted starting structures were relaxed again at a k-point where that band lies 0.30 eV higher. The lowest structure that kept those electrons localised was relaxed in r²SCAN at the usual k-point, and kept them there too.", "With the Fermi level at the valence-band top, the formation energy is 1.91 eV at a charge of −1. By these runs that charge is never stable, and in a larger cell the defect may not keep it.", "N₂ and O₂ are taken as no richer than at 1000 K and 1 bar, and all else is at 0 K. With the Fermi level less than 1.24 eV above the valence-band top its energy is below zero, so it would form until it had pushed the Fermi level back.", "The remaining notes are on the crystal's structure and ground state.", "At its size, the gap in r²SCAN is typically 20 to 40% too narrow, by our tests, and can be under half the real one."]}, "run_times": {"this_property": ["Our DFT code, r²SCAN single point, 4 runs: from 6 s (7 atoms, 100 k-points) to 31 s (56 atoms, 1 k-point, charged cell) on 4 vCPUs, summing to 81 s.", "Our DFT code, HSE06 single point (7 atoms, 144 k-points): 15 s on 16 vCPUs (AMD EPYC).", "Our DFT code, r²SCAN single point with band energies (7 atoms, 216 k-points, bands at 4 k-points): 6 s on 4 vCPUs (AMD EPYC).", "Our DFT code, r²SCAN DFPT Γ-point phonons, permittivity and Born charges with their ground state (7 atoms, 216 k-points, further k-points of its own for the field's response): 26 s on 16 vCPUs (AMD EPYC).", "pydefect, finite-size charge corrections, 12 runs: 2 to 3 s each on 4 vCPUs (AMD EPYC), summing to 32 s.", "Its runs, timed or not, include those on the perfect crystal, and any on an element, but not those behind its hull of competing phases."]}}